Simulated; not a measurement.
{"formula": "MgNi2", "space_group": "Fd-3m", "property": "relaxed structure and formation energy", "method": {"name": "r²SCAN", "program": "dft", "known_error": "On magnetic metals in our tests, it missed measured formation enthalpies by 0.08 eV per atom and volumes by 2% on average. Its competing phases and elements may have used any of our builds. Put on one zero, their energies agreed within 0.13 meV per atom in nine of ten, but about one magnetic run in fifty ended in another state."}, "notes": ["A learned potential took the relaxation's first steps, and DFT finished it. No distortion of lower symmetry was looked for, except any that an order of spins or orbitals brings, so the crystal may be unstable against one.", "The hull is built from a list of measured and predicted phases of these elements, in the same method. Most of those were relaxed by a learned potential and then loosely by DFT, which in a few left the potential's cell as it was.", "In our tests the cohesive energies of 22 transition metals missed by 0.4 eV per atom on average, and a compound carries its elements' errors in proportion.", "The states at the Fermi level are averaged over about 0.1 eV.", "The formation energy is relative to hcp Mg and ferromagnetic fcc Ni.", "The relaxed crystal is itself among the listed phases, one from the Materials Project."], "caution": "Some of these results are doubtful; see the notes after them.", "values": {"formation_energy_eV_per_atom": -0.162, "energy_above_hull_meV_per_atom": 5, "cohesive_energy_eV_per_atom": 3.83, "band_gap_eV": 0.0, "states_at_fermi_level_per_eV_per_atom": 0.8, "unenhanced_sommerfeld_coefficient_mJ_per_K2_per_mol_of_atoms": 1.89, "density_g_per_cm3": 6.14, "volume_Å3_per_atom": 12.77, "magnetic_order": "ferromagnetic", "kind_of_order_is_decided_in_this_method": true, "net_moment_μB_per_formula_unit": 0.58, "dimensions_of_bonding": 3, "is_polar": false, "nearest_neighbours_Å": {"Ni–Ni": 2.38, "Mg–Ni": 2.8}, "neighbours": {"Mg": "12 Ni at 2.80 Å and 4 Mg at 2.92 Å", "Ni": "6 Ni at 2.38 Å and 6 Mg at 2.80 Å [icosahedron]"}, "lowest_mixture_of_other_formulas": [{"formula": "MgNi3", "space_group": "R-3m", "share_of_atoms": 0.667, "formation_energy_eV_per_atom": -0.082, "structure_is_by_analogy": true}, {"formula": "MgNi", "space_group": "Fd-3m", "share_of_atoms": 0.333, "formation_energy_eV_per_atom": -0.138, "structure_is_by_analogy": true}], "energy_above_that_mixture_meV_per_atom": -61}, "measured": ["Measured on MgNi2 (P63/mmc): formation enthalpy -55.2 kJ/mol.", "Measured on MgNi2 (P63/mmc): formation enthalpy -13.5 kcal/mol (298 K).", "Measured on MgNi2 (P63/mmc): volume 13.29 Å³/atom (diffraction)."], "structure": {"origin_choice": 2, "cell": {"a": 6.742}, "sites": [["Mg", "8a", 0.125, 0.125, 0.125], ["Ni", "16d", 0.5, 0.5, 0.5]], "relaxed_in": "r²SCAN", "before_relaxation": {"source": "a calculated one from the Open Quantum Materials Database", "space_group": "Fd-3m", "origin_choice": 2, "cell": {"a": 6.788}, "sites": [["Mg", "8a", 0.125, 0.125, 0.125], ["Ni", "16d", 0.5, 0.5, 0.5]]}}, "notes_on_the_results": {"notes": ["The crystal lies 5 meV per atom above another structure of this formula, a measured one (COD 2106100) in space group P6_3/mmc. That structure has a formation energy of −0.167 eV per atom and 12.8 Å³ per atom, and is listed with 24 atoms in its primitive cell. On its own mesh of k-points, that structure's gap is zero in r²SCAN.", "DFT often gives a metal weak moments that the real one lacks, so this one's may not be real."]}, "run_times": {"relaxation_and_ground_state": ["The learned potential PET-OMat, first guess at the structure, which DFT may not use (6 atoms): 8 s on 4 vCPUs (AMD EPYC).", "r²SCAN single point, 13 runs: from 4 s (6 atoms, 432 k-points, light settings) to 35 s (12 atoms, 256 k-points, spin-polarised, light settings) on 4 vCPUs, summing to 2.5 min.", "r²SCAN relaxation, 2 runs (6 atoms, 8×8×8 k-mesh, spin-polarised, 5 steps): 14 to 18 s each on 4 vCPUs (AMD EPYC).", "r²SCAN single point (6 atoms, 432 k-points, spin-polarised, light settings): 43 s on 4 vCPUs (AMD EPYC).", "r²SCAN single point with band energies (6 atoms, 11×11×11 k-mesh, bands at 108 k-points, spin-polarised): 33 s on 4 vCPUs (Intel Xeon).", "Together these used 18 vCPU-minutes."]}}